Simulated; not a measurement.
{"formula": "Mn3Ni4Ge4", "space_group": "Immm", "property": "plasma frequency and Fermi velocity", "method": {"name": "r²SCAN", "program": "The DFT code and BoltzTraP2 26.3.1", "known_error": "In our tests on 28 metals, its plasma frequencies missed the measured ones by 13% in the median and were mostly too high, most of all in the magnets Fe and FeSn, at 1.7 and 2.6 times the measured."}, "notes": ["BoltzTraP2 interpolated the bands from 1737 irreducible k-points. The sums over the Fermi surface are at 300 K, without spin–orbit coupling. The plasma frequency is Drude's, unscreened. All electrons are taken to have one mean free path λ, which isn't calculated. Correlations that make electrons heavier are left out.", "These are the figures of the magnetic order that is given, and can change much with that order.", "The remaining notes are on the crystal's structure and ground state.", "r²SCAN can give a metal moments that are too large, or that the real one lacks, and can choose the wrong order."], "values": {"plasma_frequency_eV": 3.69, "rms_fermi_velocity_1e5_m_per_s": 4.07, "resistivity_times_mean_free_path_1e-16_ohm_m2": 17.7, "lowest_plasma_frequency_eV": 3.25, "highest_plasma_frequency_eV": 4.19, "resistivity_times_mean_free_path_along_best_axis_1e-16_ohm_m2": 15.1, "resistivity_times_mean_free_path_along_worst_axis_1e-16_ohm_m2": 19.5, "spin_polarisation_of_current_percent": 56}, "structure": {"cell": {"a": 3.738, "b": 6.606, "c": 12.231}, "sites": [["Mn", "2a", 0, 0, 0], ["Mn", "4j", 0.5, 0, 0.3771], ["Ni", "8l", 0, 0.3009, 0.3215], ["Ge", "4h", 0, 0.1971, 0.5], ["Ge", "4i", 0, 0, 0.2181]], "relaxed_in": "r²SCAN", "starting_structure": "a calculated one from the Alexandria database"}, "ground_state": {"method": "r²SCAN", "program": "dft", "energy_above_hull_meV_per_atom": 65, "magnetic_order": "ferromagnetic"}, "notes_on_the_results": {"notes": ["The plasma frequency is 4.19 eV along a, 3.57 along b and 3.25 along c, with a root mean square of 3.69.", "The resistivity times λ is 15.1 × 10⁻¹⁶ Ω m² along a, 19.3 along c and 19.5 along b, with a harmonic mean of 17.7.", "The mean plasma frequency is 3.26 eV for the majority spin and 1.73 eV for the minority spin, which add in squares. In these sums the two spins have 0.18 and 0.25 states per eV and atom, with root-mean-square velocities of 5.56 and 2.51 × 10⁵ m/s. With one relaxation time, the current's spin polarisation is 56%, in favour of the majority spin."]}, "run_times": {"this_property": ["r²SCAN single point with band energies, 11 runs (11 atoms, 768 k-points, spin-polarised): from 15 s (bands at 98 k-points) to 2.0 min (bands at 320 k-points) on 16 vCPUs, summing to 8.5 min.", "BoltzTraP2, band interpolation and Boltzmann transport, 4 runs (11 atoms, 12 bands): from 8 s (98 irreducible k-points) to 21 s (1,737 irreducible k-points) on 4 vCPUs (AMD EPYC), summing to 46 s.", "Together these used 2.3 vCPU-hours."]}}